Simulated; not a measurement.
{"formula": "Ba2NbWO6", "space_group": "Fm-3m", "property": "infrared spectrum", "method": {"name": "r²SCAN+U (U = 3 eV on W), from the harmonic vibrations at Γ and the Born charges, with those charges from Berry phases, and with the electronic permittivity in HSE06", "program": "dft", "known_error": "In our tests of r²SCAN on 200 measured infrared and Raman lines of 41 crystals, half of the frequencies were within 1.6% and nine in ten within 7%, soft ones worst, but no intensity was compared with a measurement; none of those tests was on a magnet."}, "notes": ["In our tests HSE06's electronic permittivity was 5% below the measured one in MnO, and 7 to 25% below PBEsol+U's in four oxides.", "By symmetry, the optical modes are A1g + Eg + 2T2g, seen in Raman spectra alone; 4T1u, seen in infrared spectra alone; and T1g + T2u, seen in neither.", "Only a few kinds of bond are examined in naming a mode's motion, so it may also stretch others.", "The magnetic order has less symmetry than the atoms, and the modes are averaged over its domains, so any splitting that it causes is left out.", "The lines are at their harmonic, transverse frequencies. Stability away from Γ wasn't calculated. Intensities are areas, averaged over directions and for a mole of the formula as it's written. A relative one has the largest as 100, and is null where symmetry forbids the line. Only the main shares of the kinetic energy are given.", "The values leave out spin–orbit coupling.", "The remaining notes are on the crystal's structure and ground state.", "The gap in r²SCAN+U may be too narrow, but a U on Mo or W can also open a gap in a crystal that is really a metal.", "The magnetic orders were compared without spin–orbit coupling, which is strong on W, and can change which is lowest.", "r²SCAN+U can choose the wrong magnetic order, or give one to a crystal that really has none."], "caution": "Some of these results are doubtful; see the notes after them.", "values": {"infrared_active_lines": 4, "strongest_line_cm-1": 526, "its_intensity_km_per_mol": 6777, "total_intensity_km_per_mol": 13806, "highest_polar_longitudinal_frequency_cm-1": 640, "lines": [{"frequency_cm-1": 115, "symmetry": "T2g", "relative_intensity": null, "raman_active": true, "kinetic_energy": "Ba 100%"}, {"frequency_cm-1": 122, "symmetry": "T1u", "relative_intensity": 10, "raman_active": false, "kinetic_energy": "Ba 57%, W 27%"}, {"frequency_cm-1": 130, "symmetry": "T1g", "relative_intensity": null, "raman_active": false, "kinetic_energy": "O 100%"}, {"frequency_cm-1": 252, "symmetry": "T1u", "relative_intensity": 1, "raman_active": false, "kinetic_energy": "W 42%, Nb 40%, O 17%"}, {"frequency_cm-1": 296, "symmetry": "T2u", "relative_intensity": null, "raman_active": false, "kinetic_energy": "O 100%"}, {"frequency_cm-1": 338, "symmetry": "T1u", "relative_intensity": 93, "raman_active": false, "kinetic_energy": "O 61%, Nb 38%"}, {"frequency_cm-1": 381, "symmetry": "T2g", "relative_intensity": null, "raman_active": true, "kinetic_energy": "O 100%"}, {"frequency_cm-1": 526, "symmetry": "T1u", "relative_intensity": 100, "raman_active": false, "kinetic_energy": "O 97%", "motion": "stretches W–O and Nb–O"}, {"frequency_cm-1": 619, "symmetry": "Eg", "relative_intensity": null, "raman_active": true, "kinetic_energy": "O 100%", "motion": "stretches W–O and Nb–O"}, {"frequency_cm-1": 728, "symmetry": "A1g", "relative_intensity": null, "raman_active": true, "kinetic_energy": "O 100%", "motion": "stretches W–O and Nb–O"}]}, "structure": {"cell": {"a": 8.22}, "sites": [["Ba", "8c", 0.25, 0.25, 0.25], ["Nb", "4a", 0, 0, 0], ["W", "4b", 0.5, 0.5, 0.5], ["O", "24e", 0.2435, 0, 0]], "relaxed_in": "r²SCAN+U (U = 3 eV on W)", "starting_structure": "a calculated one from the Alexandria database"}, "ground_state": {"method": "r²SCAN+U", "program": "dft", "energy_above_hull_meV_per_atom": 30, "magnetic_order": "antiferromagnetic"}, "notes_on_the_results": {"notes": ["The second strongest line, at 338 cm⁻¹, is 93% as strong as the strongest, so a small error could make them change places.", "The Born charges, as means over directions and each element's atoms, are 2.88 for Ba, 8.33 for Nb, 2.67 for W and −2.79 for O. A line's dipole needn't follow from the mean Born charges, since their principal values run from −4.97 to −1.71 for O. A flat surface's strongest phonon polariton, at which the permittivity is −1, lies at 628 cm⁻¹.", "The remaining notes are on the crystal's structure and ground state.", "The lowest calculated mixture of competing phases rests on the fitted energy of W, with which that metal's compounds are usually off by 0.1 eV for each of its atoms, and seldom by over 0.3. Alloys and other metal-rich compounds of W are left out in r²SCAN+U, and one of them might lower the mixture."]}, "run_times": {"this_property": ["r²SCAN+U finite-difference Γ-point phonons with their ground state (20 atoms, 96 k-points, spin-polarised): 3.5 min on 16 vCPUs (Intel Xeon).", "r²SCAN+U single point with Berry-phase polarisation, 13 runs (20 atoms, 245 k-points, spin-polarised): 5 s to 2.2 min each on 16 vCPUs, summing to 9.4 min.", "HSE06 single point (20 atoms, 36 k-points, spin-polarised): 23 s on 16 vCPUs (AMD EPYC).", "HSE06 DFPT permittivity and Born charges with their ground state (20 atoms, 36 k-points, 384-point k-mesh for the field's response in a reduced basis, 2×2×2 k-mesh for the exact exchange in that response, spin-polarised): 61 min on 32 vCPUs (Intel Xeon).", "Together these used 36 vCPU-hours."]}}